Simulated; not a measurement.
{"step": "Mo(CH3C(CH2)(CH3)N)* → Mo* + CH3C(CH2)(CH3)N*", "face": "Mo(111)", "about": "Part of a network of reactions for the thermal atomic layer deposition of Mo on itself. The slab was cut from the crystal at rev-vdW-DF2's lattice (a = 3.149 Å), and is 9.7 Å thick, with its lowest 50% of atoms held. In rev-vdW-DF2 its surface energy is 8% above that of the lowest face that was tried, (110). In rev-vdW-DF2's tests of this slab with Cl, CO and an adatom, a finer k-mesh than the energies' moved an energy of adsorption by up to 0.03 eV (1.5%), a wider cell (where the site was the same) by 0.010 eV (0.6%), and more held layers by 0.06 eV (3.7%), where the percentages are of those energies' mean size.", "method": "Plane-wave PAW DFT in our DFT code. rev-vdW-DF2 made the structures and vibrations, from starts that learned potentials proposed, and r²SCAN+rVV10, optB88-vdW and RPBE are single points on those structures. optB88-vdW is close kin to rev-vdW-DF2, so their agreement shows little, and RPBE has no dispersion, so it binds large fragments too weakly. A star marks what is adsorbed. Each fragment is alone in its cell on a clean face, where a film that grows is crowded and rough. Energies are electronic, with no zero-point energy unless they say so. The slab is Mo84, with its lowest 42 atoms held, in a cell of 1.20 nm² by 27.5 Å, with a dipole correction. Its k-mesh is 2×2 shifted for structures and 3×3 shifted for energies, which are extrapolated from a Gaussian smearing of 0.2 eV. Each energy had a search for lower electronic states. rev-vdW-DF2's also tested for a magnet, and the other methods have spin only where it found one. Wavenumbers are with the slab held still, so by the reduced mass the stretch of a bond to one of its atoms is too low, by up to about half where that atom is much the lighter. Reactants and products are each at their lowest found, and apart, from runs that aren't among those timed here. Atoms count as bonded within 1.22 times the sum of their covalent radii plus 0.1 Å, and hollows of different stacking aren't told apart.", "search": "The learned potential PET-MAD began 18 scans and 40 guesses with the bonds half made, and refined the lowest, which it also tried at 24 other places. Another learned potential climbed from 32 copies of the lowest tops. DFT tried 3 of the lowest paths, and a lower one may exist. Moves between sites and conformers are taken to be faster than the step. One calculator jumped between all these structures, which is the likely cause of any warning on its trajectory's energy.", "known_errors": ["Against 15 barriers of small molecules on Ru, Rh, Ir and NiAl, derived from measurements (three are those of functionals that match molecular beams, one of them RPBE), the mean absolute error was 0.41 eV (46% of the mean size) in rev-vdW-DF2, 0.50 (55%) in r²SCAN+rVV10, 0.35 (39%) in optB88-vdW and 0.16 (18%) in RPBE. On average rev-vdW-DF2 put the 7 from the gas 0.56 eV (77%) too low, the 5 splittings on the surface 0.29 eV (31%) too low and the 3 recombinations 0.28 eV (22%) too high. In rev-vdW-DF2, 29 differences between them of over 0.2 eV (0.87 on average) were 58% off, and 86% had the right sign. So rev-vdW-DF2 missed our pass mark (0.2 eV and 25%, with differences under 50% off and 85% right in sign). RPBE met it. Trends between faces are barely tested. No measured case had a halogen, a precursor or a large ligand, or was on Mo or a silicide.", "In all 26 whole reactions that were checked against tabulated enthalpies (of metal halides, carbonyls and RuO₄), all four methods put the way from the gaseous precursor to the film too far uphill, by a mean 1.6 to 1.9 eV a molecule (47% to 57% of the mean size). Their spread doesn't show this error, and how it's shared among the steps is unknown.", "A random 162 steps were searched again on PET-MAD alone, about three times as hard and from another seed. In rev-vdW-DF2 its top was over 0.1 eV lower (about 14% of a typical barrier) in 24, and that much higher in 11. Only 10 of the lower ones were converged saddles that lead to the products, and those were at most 0.5 eV lower.", "As a test of the program alone, VASP made r²SCAN+rVV10 single points on the same structures for 1099 steps of smaller fragments without spin. Its barriers differed from our DFT code's by a mean 0.004 eV (0.6% of their mean size), and by at most 0.03."], "outcome": "The top is a saddle that was converged on DFT's forces, with a negative curvature along its mode. DFT relaxations from its two sides gave the structures before and after it. Those could stop at 0.05 eV/Å, so either may be a shelf and no true minimum.", "top_above_the_reactants_eV": {"rev-vdW-DF2": 0.8, "r²SCAN+rVV10": 0.92, "optB88-vdW": 0.75, "RPBE": 0.86, "range": "0.17 eV, 20% of their mean size (0.17 eV without RPBE)"}, "reaction_energy_eV": {"rev-vdW-DF2": 0.17, "r²SCAN+rVV10": 0.24, "optB88-vdW": 0.18, "RPBE": 0.41, "range": "0.24 eV, 96% of their mean size (0.07 eV without RPBE)", "signs": "agree"}, "rates": {"about": "By transition-state theory, at kT/h over the highest in free energy of the top and the two sides, with no tunnelling, diffusion or count of equivalent paths. Where two fragments meet, a constant is per site, and is to be multiplied by both coverages. The adsorbate's atoms vibrate harmonically on a rigid slab, with imaginary modes and those under 50 cm⁻¹ raised to that, which understates the entropy of what is loosely bound.", "°C": [200, 300, 400], "forward": {"rev-vdW-DF2_zero_point_change_to_the_top_eV": -0.04, "rev-vdW-DF2_prefactor_over_the_top_at_300_°C_per_s": "8.1e+12", "log10_rate_constant_per_s": {"rev-vdW-DF2": [4.7, 6.2, 7.2], "r²SCAN+rVV10": [3.5, 5.2, 6.4], "optB88-vdW": [5.3, 6.7, 7.6], "RPBE": [4.1, 5.7, 6.8], "range": [1.8, 1.5, 1.2], "range_without_RPBE": [1.8, 1.5, 1.2]}}, "backward": {"rev-vdW-DF2_zero_point_change_to_the_top_eV": 0.0, "rev-vdW-DF2_prefactor_over_the_top_at_300_°C_per_s": "4.7e+12", "log10_rate_constant_per_s": {"rev-vdW-DF2": [5.9, 7.1, 8.0], "r²SCAN+rVV10": [5.4, 6.7, 7.6], "optB88-vdW": [6.6, 7.7, 8.5], "RPBE": [7.9, 8.8, 9.4], "range": [2.5, 2.1, 1.8], "range_without_RPBE": [1.2, 1.0, 0.9]}}}, "in_rev-vdW-DF2": {"apart": {"Mo(CH3C(CH2)(CH3)N)*": "Mo to 7 Mo; C to 1 Mo; N to 2 Mo", "Mo*": "Mo to 7 Mo", "CH3C(CH2)(CH3)N*": "C to 2 Mo; C to 1 Mo; N to 4 Mo"}, "along_the_path": {"before": {"eV_against_the_top_on_the_structures_mesh": -0.66, "parting_Mo1–N14_Å": 2.05, "bonded": "Mo to 7 Mo; C to 1 Mo; N to 2 Mo"}, "top": {"eV_against_the_top_on_the_structures_mesh": 0.0, "parting_Mo1–N14_Å": 2.99, "bonded": "Mo to 7 Mo; C to 2 Mo; N to 2 Mo"}, "after": {"eV_against_the_top_on_the_structures_mesh": -0.47, "parting_Mo1–N14_Å": 3.73, "bonded": "Mo to 7 Mo; C to 2 Mo; C to 1 Mo; N to 4 Mo"}}, "at_the_top": {"bonds_to_the_slab_Å": {"Mo1–Mo(s)": [2.4, 2.61, 2.67, 2.73, 3.01, 3.02, 3.02], "C2–Mo(s)": [2.25, 2.67], "N14–Mo(s)": [2.0, 2.07]}, "own_bonds_Å": {"C2–C5": 1.58, "C5–C6": 1.54, "C5–C10": 1.53, "C5–N14": 1.47}, "bader_charge_e": -1.37, "bader_charges_e": {"Mo1": -0.07, "C2": -0.38, "C5": 0.35, "C6": 0.01, "C10": 0.01, "N14": -1.15}, "work_function_eV": {"clean": 4.27, "with_it": 3.9}, "d_band_centre_of_the_bonded_atoms_when_clean_eV": -0.17, "largest_move_of_a_slab_atom_Å": 0.16, "wavenumbers_cm-1": "33i 72 108 123 134 184 211 223 243 250 291 354 409 435 508 532 568 729 838 897 931 940 990 1007 1114 1144 1164 1311 1336 1360 1391 1422 1432 1439 2626 2830 2914 2925 2958 2982 3003 3013", "structure_Å": "Mo1 0.00 0.00 0.83; C2 0.11 -5.42 1.63; H3 -0.96 -5.79 1.54; H4 0.53 -6.06 2.43; C5 0.02 -3.94 2.17; C6 1.36 -3.62 2.86; H7 1.54 -4.29 3.71; H8 2.22 -3.72 2.16; H9 1.37 -2.57 3.20; C10 -1.13 -3.80 3.19; H11 -1.00 -4.52 4.01; H12 -1.15 -2.78 3.61; H13 -2.09 -3.99 2.69; N14 -0.19 -2.97 1.08; Mo(s) -0.02 -0.03 -1.56; Mo(s) 0.87 -2.49 -0.64; Mo(s) 1.70 1.96 -0.68; Mo(s) -2.57 0.49 -0.66; Mo(s) -1.68 -2.04 0.14; Mo(s) 2.52 -0.45 0.06; Mo(s) -0.78 2.38 0.09; Mo(s) 0.01 -6.78 -0.66; Mo(s) 1.64 -4.92 0.07"}}, "run_times": ["a search for a fragment's poses with the learned potential PET-MAD (98 atoms): 741 s on 16 vCPUs (AMD EPYC).", "a search for a step's saddles with the learned potential PET-MAD (98 atoms): 2,283 s on 16 vCPUs (Intel Xeon).", "rev-vdW-DF2 search for a saddle and its ends in our DFT code, with the learned potential PET-MAD choosing the steps, 2 runs (98 atoms): 1,094 to 6,016 s each on 16 vCPUs (AMD EPYC, Intel Xeon).", "rev-vdW-DF2 relaxation of a slab in our DFT code (84 atoms): 71 s on 16 vCPUs (Intel Xeon).", "rev-vdW-DF2 single point on a slab in our DFT code, with a search for lower electronic states, 3 runs (84 to 98 atoms): 73 to 595 s each on 16 vCPUs (AMD EPYC, Intel Xeon).", "r²SCAN+rVV10 single point on a slab in our DFT code, with a search for lower electronic states, 2 runs (84 to 98 atoms): 220 to 1,063 s each on 16 vCPUs (AMD EPYC, Intel Xeon).", "optB88-vdW single point on a slab in our DFT code, with a search for lower electronic states, 2 runs (84 to 98 atoms): 70 to 114 s each on 16 vCPUs (AMD EPYC).", "RPBE single point on a slab in our DFT code, with a search for lower electronic states, 2 runs (84 to 98 atoms): 80 to 113 s each on 16 vCPUs (AMD EPYC).", "searches for saddles and their ends with a learned potential, and not DFT (98 atoms): 36 s on one shared H100.", "rev-vdW-DF2 force constants of an adsorbate by finite differences in our DFT code, 3 runs (98 atoms): 622 to 896 s each on 16 vCPUs (AMD EPYC)."]}